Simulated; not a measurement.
{"formula": "MgFe4Al8", "space_group": "I4/mmm", "property": "magnetic ground state among collinear orders", "method": {"name": "r²SCAN", "program": "dft", "known_error": "On metals of V to Ni other than oxides and halides in our tests, it told rightly whether a magnet has a net moment or is an antiferromagnet in 82 of 96, made strong magnets' net moments 14% too large on average, and gave moments to 13 of 22 that have no magnetic order. Its competing phases and elements may have used any of our builds. Put on one zero, their energies agreed within 0.13 meV per atom in nine of ten, but about one magnetic run in fifty ended in another state."}, "notes": ["The moments are spins alone, and a site's is that within a sphere whose radius is about 0.4 of its atom's shortest bond.", "A label such as Al2 counts that element's sites, in the structure's order.", "Moments that are too large can reverse the polarisation's sign, as they do in iron.", "r²SCAN puts the magnetic metals Cr, Fe and Co too low in energy beside many of their compounds, so one that has been made can seem unstable, most of all where that element is among its competing phases.", "In our tests r²SCAN made most magnetic metals' net moments too large, a few by over half. A weak moment can be several times too large, and even a large one may not be real."], "caution": "Some of these results are doubtful; see the notes after them.", "structure": {"cell": {"a": 8.606, "c": 5.028}, "sites": [["Mg", "2a", 0, 0, 0], ["Fe", "8f", 0.25, 0.25, 0.25], ["Al", "8i", 0.3333, 0, 0], ["Al", "8j", 0.2766, 0.5, 0]], "relaxed_in": "r²SCAN", "starting_structure": "a calculated one from the Alexandria database"}, "values": {"magnetic_order": "ferromagnetic", "kind_of_order_is_decided_in_this_method": true, "net_moment_μB_per_formula_unit": 7.46, "magnetisation_T": 0.47, "site_moments_μB": {"Mg": -0.06, "Fe": 2.0, "Al2": -0.04}, "spin_polarisation_at_fermi_level_percent": -29, "list_of_orders": [{"order": "parallel spins", "energy_meV_per_magnetic_atom": 0}, {"order": "spins opposed in none of the Fe–Fe pairs at 2.51 Å, all at 4.30 Å and none at 6.09 Å", "energy_meV_per_magnetic_atom": 8.2}, {"order": "spins opposed in none of the Fe–Fe pairs at 2.51 Å, 1/4 at 4.30 Å and half at 6.09 Å", "energy_meV_per_magnetic_atom": 11.2}, {"order": "spins opposed in none of the Fe–Fe pairs at 2.51 Å, half at 4.30 Å and half at 6.09 Å", "energy_meV_per_magnetic_atom": 15.6}, {"order": "spins opposed in all of the Fe–Fe pairs at 2.51 Å, all at 4.30 Å and none at 6.09 Å", "energy_meV_per_magnetic_atom": 210}]}, "ground_state": {"method": "r²SCAN", "program": "dft", "energy_above_hull_meV_per_atom": 15}, "notes_on_the_results": {"notes": ["By their coarse meshes of k-points, the list's energies can be several meV off.", "The polarisation is averaged over about 0.1 eV, and is negative since it favours the minority spin.", "This is the lowest state found from 16 collinear starts. The list's distances and energies, per Fe, are from rougher runs with fewer k-points, on the structure relaxed from parallel spins. With the two compared states relaxed and with the full k-points, the best other state lies 7.3 meV per Fe higher. The list leaves out further states, from +29 up."]}}